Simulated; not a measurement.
{"formula": "Ag3SiSe4", "space_group": "I-42m", "property": "surface energy and work function", "of": {"face": "(1 1 0)", "terminations": ["Se, with 2 Ag at 0.21 Å beneath it as cut", "AgSiSe2, with Se at 1.86 Å beneath it as cut"]}, "method": {"name": "r²SCAN+rVV10 on a slab", "program": "dft", "known_error": "In our r²SCAN tests, work functions were 0.2 eV too low on average and up to 0.7 (37 faces of 16 crystals), and five elements' mean surface energies within 21% of measurement; compounds' are untested."}, "notes": ["The surface stress is rough: in our test on one face of a metal, it went from 0.8 to 1.9 N/m with the mesh and the thickness.", "The cut breaks 6.3 Ag–Se (2.60 to 2.63 Å) and 2.1 Si–Se (2.28 Å) bonds per nm², for the two new faces together.", "The slab's two sides differ, so its energy and stress are their means, and any pair of numbers is in the order of the terminations.", "The slab is bare and stoichiometric. A learned potential (PET-OMat) chose its cut and starting positions, from which r²SCAN+rVV10 relaxed it, with its middle held. A reconstruction may have been missed, and no other thickness was tried."], "caution": "Some of these results are doubtful; see the notes after them.", "structure": {"cell": {"a": 5.848, "c": 11.513}, "sites": [["Ag", "2a", 0, 0, 0], ["Ag", "4d", 0, 0.5, 0.25], ["Si", "2b", 0, 0, 0.5], ["Se", "8i", 0.2249, 0.2249, 0.3855]], "relaxed_in": "r²SCAN+rVV10", "starting_structure": "a calculated one from the Alexandria database", "slab": {"atoms": 24, "thickness_A": 12.4, "surface_cell": {"a": 7.09, "b": 7.09, "gamma": 108.6}}}, "values": {"mean_surface_energy_J_per_m2": 0.45, "work_function_eV": [5.84, 5.67], "mean_tensile_surface_stress_averaged_over_directions_N_per_m": 1.1, "outer_atoms_move_out_from_slab_middle_A": [{"Se": 0.27}, {"Se": 0.34, "Ag": -0.77, "Si": -0.45}]}, "ground_state": {"method": "r²SCAN+rVV10", "program": "dft", "energy_above_hull_meV_per_atom": 54, "magnetic_order": "none"}, "notes_on_the_results": {"notes": ["Relaxing moves Ag atoms by up to 1.0 Å, so the values are of a face that has rearranged, and may no longer end as it was cut.", "Another cut of this face, which the learned potential puts about as low or lower, wasn't calculated to the end or failed a check."]}, "run_times": {"this_property": ["The learned potential PET-OMat, first guess at the structure, which DFT may not use (8 atoms): 9 s on 4 vCPUs (AMD EPYC).", "The learned potential PET-OMat, screening and relaxations of candidate slabs, 3 runs (at most 112 atoms): from 48 s (1 face) to 4.2 min (13 faces) on 16 vCPUs (Intel Xeon), summing to 6.4 min.", "r²SCAN+rVV10 relaxation in a fixed cell, 6 runs (cell with vacuum): from 31 s (24 atoms, 49 k-points, 5 steps) to 11 min (48 atoms, 24 k-points, 9 steps) on 16 vCPUs, summing to 17 min.", "r²SCAN+rVV10 single point, 11 runs: from 20 s (8 atoms, 1,024 k-points) to 97 s (48 atoms, 50 k-points, cell with vacuum) on 16 vCPUs (AMD EPYC), summing to 8.9 min.", "Together these used 8.7 vCPU-hours.", "These runs were for 6 cuts of its faces together."]}}